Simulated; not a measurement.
{"formula": "Li2Y2Ge3", "space_group": "Cmcm", "property": "relaxed structure and formation energy", "method": {"name": "r²SCAN", "program": "dft", "known_error": "On alloys and other crystals with few anions or none in our tests, it missed measured formation enthalpies by 0.05 eV per atom and volumes by 1.5% on average. Its competing phases and elements may have used any of our builds. Put on one zero, their energies agreed within 0.13 meV per atom in nine of ten, but about one magnetic run in fifty ended in another state."}, "notes": ["A learned potential took the relaxation's first steps, and DFT finished it. No distortion of lower symmetry was looked for, except any that an order of spins or orbitals brings, so the crystal may be unstable against one.", "The hull is built from a list of measured and predicted phases of these elements, in the same method. Most of those were relaxed by a learned potential and then loosely by DFT, which in a few left the potential's cell as it was.", "In our tests the cohesive energies of 22 transition metals missed by 0.4 eV per atom on average, and a compound carries its elements' errors in proportion.", "The states at the Fermi level are averaged over about 0.1 eV.", "A label such as Y1 counts that element's sites, in the structure's order.", "Our list of phases has no other structure of this formula, so none was compared."], "structure": {"cell": {"a": 4.311, "b": 18.269, "c": 6.793}, "sites": [["Li", "8f", 0, 0.1924, 0.0613], ["Y", "4c", 0, 0.3437, 0.25], ["Y", "4c", 0, 0.5537, 0.25], ["Ge", "4c", 0, 0.7213, 0.25], ["Ge", "8f", 0, 0.063, 0.5648]], "relaxed_in": "r²SCAN", "before_relaxation": {"source": "a calculated one, made by putting other elements into a structure from the Materials Project or the Crystallography Open Database and relaxing it with the learned potential PET-OMat", "space_group": "Cmcm", "cell": {"a": 4.338, "b": 18.323, "c": 6.785}, "sites": [["Li", "8f", 0, 0.1923, 0.0619], ["Y", "4c", 0, 0.3441, 0.25], ["Y", "4c", 0, 0.5523, 0.25], ["Ge", "4c", 0, 0.7213, 0.25], ["Ge", "8f", 0, 0.0638, 0.5629]]}}, "values": {"formation_energy_eV_per_atom": -0.758, "energy_above_hull_meV_per_atom": 0, "cohesive_energy_eV_per_atom": 4.05, "band_gap_eV": 0.0, "states_at_fermi_level_per_eV_per_atom": 0.2, "unenhanced_sommerfeld_coefficient_mJ_per_K2_per_mol_of_atoms": 0.48, "density_g_per_cm3": 5.08, "volume_Å3_per_atom": 19.11, "magnetic_order": "none", "dimensions_of_bonding": 3, "is_polar": false, "nearest_neighbours_Å": {"Ge–Ge": 2.46, "Li–Ge": 2.52, "Y–Ge": 3.02}, "neighbours": {"Li": "4 Ge (1 at 2.52, 2 at 2.56 and 1 at 2.64 Å), 1 Li at 2.56 Å and 3 Y (1 at 3.05 and 2 at 3.09 Å)", "Y1": "6 Ge (4 at 3.02 and 2 at 3.11 Å) and 6 Li (2 at 3.05 and 4 at 3.09 Å) [2 more Ge at 3.60 Å]", "Y2": "9 Ge (4 at 3.04, 1 at 3.06 and 4 at 3.28 Å)", "Ge1": "6 Li (4 at 2.56 and 2 at 2.64 Å) and 3 Y (1 at 3.06 and 2 at 3.11 Å) [2 more Y at 3.60 Å]", "Ge2": "2 Ge at 2.46 and 2.52 Å, 1 Li at 2.52 Å and 6 Y (2 at 3.02, 2 at 3.04 and 2 at 3.28 Å)"}, "shortest_distances_of_other_pairs_Å": {"Y–Y": 3.84}, "lowest_mixture_of_other_formulas": [{"formula": "Li12Y11Ge16", "space_group": "Immm", "share_of_atoms": 0.76, "formation_energy_eV_per_atom": -0.758, "structure_is_by_analogy": true}, {"formula": "LiYGe2", "space_group": "Pnma", "share_of_atoms": 0.182, "formation_energy_eV_per_atom": -0.695, "structure_is_by_analogy": true}, {"formula": "LiY4Ge4", "space_group": "Pnma", "share_of_atoms": 0.058, "formation_energy_eV_per_atom": -0.945, "structure_is_from": "the Materials Project"}], "energy_above_that_mixture_meV_per_atom": -1}, "notes_on_the_results": {"notes": ["The formation energy is relative to bcc Li, hcp Y (ferromagnetic in r²SCAN, unlike the real metal; the moments lower that metal by about 40 meV per Y atom) and diamond Ge.", "The relaxed crystal is itself among the listed phases, one built by analogy with a form of Li₂Sm₂Ge₃.", "No moments survive from a start with parallel spins.", "It has no gap, as the valence and conduction bands overlap, by at least 0.52 eV."]}, "run_times": {"relaxation_and_ground_state": ["The learned potential PET-MAD, first guess at the structure, which DFT may not use (14 atoms): 10 s on 4 vCPUs (AMD EPYC).", "r²SCAN single point, 3 runs (14 atoms): from 16 s (120 k-points, light settings) to 39 s (120 k-points, spin-polarised, light settings) on 4 vCPUs (Intel Xeon), summing to 72 s.", "r²SCAN single point (14 atoms, 360 k-points): 16 s on 16 vCPUs (Intel Xeon).", "r²SCAN relaxation, 2 runs (14 atoms): 8 s (80 k-points, 5 steps) and 20 s (162 k-points, 4 steps) on 16 vCPUs (Intel Xeon).", "r²SCAN single point with band energies, 4 runs (14 atoms, 162 k-points): from 9 s (bands at 26 k-points) to 38 s (bands at 494 k-points) on 16 vCPUs (Intel Xeon), summing to 78 s.", "Together these used 38 vCPU-minutes."]}}